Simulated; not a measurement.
{"formula": "CuGa2AsTe2", "space_group": "I-4m2", "property": "second-order optical susceptibility", "method": {"name": "r²SCAN perturbation theory to third order, for the electrons at low frequency with the ions held, on the structure from r²SCAN+rVV10", "program": "The DFT code, with our own scripts for the figures over directions", "known_error": "The error of these figures isn't known, since our tests against measurement counted no such run."}, "notes": ["The response has local fields but no excitons, and keeps r²SCAN's own gap, which is about 0.4 eV on its k-mesh, though a mesh can miss the band edges.", "Copper's filled 3d levels lie too high in r²SCAN, which often makes the gap far too narrow, so the electrons' response may be several times too large.", "If spin–orbit coupling, which this response leaves out, makes the real gap narrower than r²SCAN's is without it, the electrons' response is probably larger, and if it closes or inverts the gap these values don't hold.", "The remaining notes are on the crystal's structure and ground state.", "The ground state's two gaps alone don't show whether spin–orbit coupling has inverted the bands.", "r²SCAN+rVV10 puts Cu's and Ag's filled d levels too high, so such a compound's gap is typically 0.6 to 1.1 eV too narrow, and can close.", "With spin–orbit coupling a gap in r²SCAN+rVV10 is usually too narrow, unless the bands are inverted, so it needn't be nearer the real one than the gap without."], "caution": "Some of these results are doubtful; see the notes after them.", "structure": {"cell": {"a": 4.141, "c": 17.755}, "sites": [["Cu", "2a", 0, 0, 0], ["Ga", "4e", 0, 0, 0.3266], ["As", "2c", 0, 0.5, 0.25], ["Te", "4f", 0, 0.5, 0.582]], "relaxed_in": "r²SCAN+rVV10", "starting_structure": "a calculated one, made by putting other elements into a structure from the Materials Project or the Crystallography Open Database and relaxing it with the learned potential PET-OMat"}, "values": {"powder_d_pm_per_V": null, "largest_d_with_pump_and_harmonic_polarised_alike_pm_per_V": null}, "ground_state": {"method": "r²SCAN+rVV10", "program": "dft", "energy_above_hull_meV_per_atom": 17, "magnetic_order": "none"}, "notes_on_the_results": {"notes": ["This run failed a check, so its figures are only in these notes, as calculated, and aren't given as values. In r²SCAN+rVV10 the least direct gap is only 0.41 eV, which is too small for us to rely on a response of third order.", "d = χ⁽²⁾/2 in pm/V, with x, y and z along a, b and c: d₃₁ = +269, and symmetry gives the rest.", "Kurtz and Perry's root mean square over orientations, as for a powder, is 227 pm/V. With the pump and its harmonic polarised alike, d reaches 310 pm/V, at θ = 55° from z and φ = 0° from x.", "The electrons' refractive index at low frequency is 3.478 for light polarised across c and 3.581 along it. Miller's ratio, the powder's d over the cube of the mean susceptibility of 11.3, is 0.156 pm/V. The run bounds its own numerical error at 0.24 pm/V in an entry of d."]}, "run_times": {"this_property": ["r²SCAN DFPT Raman tensors and χ⁽²⁾ with their ground state (6 atoms, 64 k-points, 1,728-point k-mesh for the density and further k-points of its own for the field's response): 12 min on 16 vCPUs (AMD EPYC)."]}}